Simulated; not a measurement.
{"formula": "Sr2TaVO6", "space_group": "I4/m", "property": "band gap", "method": {"name": "HSE06, without phonons or spin–orbit coupling, but for the values that name the coupling", "program": "dft", "known_error": "In our tests on seven magnetic oxides of Ti or V, HSE06's gap was 0.9 to 2.2 eV wider than the measured one."}, "notes": ["Whether the gap is direct is judged in the zone of the magnetic cell, which is twice as large as the crystal's primitive cell and folds its bands.", "HSE06 can hold up moments and open a false gap in a compound that is really a metal, as many with one d electron or a mixed valence are.", "That is with the moments along c, and is only an estimate, since a magnet's band edges may be other states in the two methods.", "The remaining notes are on the crystal's structure and ground state.", "r²SCAN+U can choose the wrong magnetic order, or give one to a crystal that really has none."], "structure": {"cell": {"a": 5.548, "c": 8.092}, "sites": [["Sr", "4d", 0, 0.5, 0.25], ["Ta", "2a", 0, 0, 0], ["V", "2b", 0, 0, 0.5], ["O", "4e", 0, 0, 0.2447], ["O", "8h", 0.2141, 0.286, 0]], "relaxed_in": "r²SCAN+U (U = 1 eV on V)", "starting_structure": "a calculated one from the Materials Project"}, "values": {"band_gap_eV": 2.06, "gap_type": "indirect", "least_direct_gap_eV": 2.12, "band_gap_with_spin_orbit_eV": 2.06, "sizes_of_the_largest_moments_within_atomic_spheres_μB": {"V": 1.49}}, "ground_state": {"method": "r²SCAN+U", "program": "dft", "energy_above_hull_meV_per_atom": 0, "band_gap_eV": 0.77, "band_gap_with_spin_orbit_eV": 0.77, "magnetic_order": "antiferromagnetic"}, "notes_on_the_results": {"notes": ["Spin–orbit coupling doesn't change the gap in r²SCAN+U on this structure, and so is taken not to change HSE06's."]}, "run_times": {"this_property": ["HSE06 single point with band energies (20 atoms, 36 k-points, bands at 9 k-points, spin-polarised): 73 s on 16 vCPUs (AMD EPYC)."]}}